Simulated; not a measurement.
{"formula": "CaLa2Cu2O7", "space_group": "I4/mmm", "property": "effective masses", "method": {"name": "r²SCAN without spin–orbit coupling or phonons, as the bare bands' conductivity masses, averaged over each edge's carriers at 300 K", "program": "The DFT code and BoltzTraP2 26.3.1", "known_error": "We have no test on magnets, whose masses depend strongly on the functional."}, "notes": ["A carrier's mass is the harmonic mean over directions.", "The distance to the next band is the least at one k-point, among the states within 0.1 eV of the edge.", "The masses are averaged over magnetic domains.", "The moments are held in their order, which a real crystal may have lost at 300 K. Another order, even of nearly the same energy, can halve or double a heavy mass.", "Values are capped at 50 mₑ. A heavier mass is only rough, and the interpolation's noise can make it far too light.", "The remaining notes are on the crystal's structure and ground state.", "r²SCAN can choose the wrong magnetic order, or give one to a crystal that really has none."], "caution": "Some of these results are doubtful; see the notes after them.", "values": {"electron_mass_mₑ": 1.4, "electron_masses_by_direction_mₑ": {"in the ab plane": 0.96, "along c": 18}, "electron_density_of_states_mass_mₑ": 1.9, "effective_density_of_conduction_states_at_300_K_per_cm3": 6.3e+19, "distance_to_the_next_conduction_band_of_its_spin_eV": 0.8, "hole_mass_mₑ": 0.45, "hole_masses_by_direction_mₑ": {"in the ab plane": 0.3, "along c": "over 50"}, "hole_density_of_states_mass_mₑ": 2.4, "effective_density_of_valence_states_at_300_K_per_cm3": 9.3e+19, "distance_to_the_next_valence_band_of_its_spin_eV": 0.0}, "structure": {"cell": {"a": 3.813, "c": 20.207}, "sites": [["Ca", "2a", 0, 0, 0], ["La", "4e", 0, 0, 0.1781], ["Cu", "4e", 0, 0, 0.4063], ["O", "2b", 0, 0, 0.5], ["O", "4e", 0, 0, 0.2977], ["O", "8g", 0, 0.5, 0.0979]], "relaxed_in": "r²SCAN", "starting_structure": "a calculated one from the Alexandria database"}, "ground_state": {"method": "r²SCAN", "program": "dft", "energy_above_hull_meV_per_atom": 70, "magnetic_order": "antiferromagnetic"}, "notes_on_the_results": {"notes": ["Holes: 0.30 mₑ in the ab plane and 110 along c, with a harmonic mean of 0.45. Their density-of-states mass, with all bands and valleys, is 2.40 mₑ. At the edge's own wavevector, the next band of its spin lies 0.03 eV lower. Among the states within 0.1 eV of the edge, that vertical distance falls to zero.", "The gap of these bands, 0.22 eV, is well under HSE06's, 1.64, but HSE06 can overstate the gaps of such compounds, so either may be the nearer.", "The real crystal may be a metal, without these band edges.", "The magnetic cell is twice as large as the crystal's primitive cell. That folds the bands, so the next band can be the same one, brought from another wavevector.", "The remaining notes are on the crystal's structure and ground state.", "Without a U, the gap in r²SCAN of a compound with moments on an open d shell can be several times too narrow."]}, "run_times": {"this_property": ["r²SCAN single point with band energies, 7 runs (24 atoms, 189 k-points, spin-polarised): from 19 s (bands at 1 k-point) to 64 s (bands at 320 k-points) on 16 vCPUs (AMD EPYC), summing to 5.3 min.", "BoltzTraP2, band interpolation and Boltzmann transport (24 atoms, 8 bands, 746 irreducible k-points): 21 s on 4 vCPUs (AMD EPYC).", "Together these used 87 vCPU-minutes."]}}